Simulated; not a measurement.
{"formula": "Fr2CaTe2", "space_group": "Ibam", "property": "electric field gradients and quadrupole couplings", "method": {"name": "r²SCAN+rVV10", "program": "dft", "known_error": "In our tests on 74 crystals, 83 quadrupole couplings of various elements lay typically 10% from the measured ones, and within 25% four times in five, though small ones can be far off."}, "notes": ["The gradients are for atoms at rest. Vzz is the tensor's principal value of largest size. A coupling is the size of eQVzz/h, for the isotope's tabulated quadrupole moment Q (Stone, IAEA, INDC(NDS)-0833, 2021).", "Spin–orbit coupling is left out, which can move the gradients at and beside Te. In our tests it moved some heavy elements' by next to nothing, and Bi's in Bi₂Se₃ by over half.", "We haven't compared a gradient at Fr with measurement, so the known error doesn't cover it.", "The remaining notes are on the crystal's structure and ground state.", "Nearly all the compounds of Fr from which the hull is built are copies of like elements' compounds, so a missing competing phase is likelier than usual.", "The gap in r²SCAN+rVV10 is typically 20 to 30% too narrow, by our tests."], "values": {"sites": {"Fr": {"Vzz_1e21_V_per_m2": -10.1, "asymmetry": 0.07}, "Ca": {"Vzz_1e21_V_per_m2": -1.48, "asymmetry": 0.05, "Vzz_axis": "along c", "isotope": "43Ca", "quadrupole_coupling_size_MHz": 1.46, "highest_NQR_line_MHz": 0.313}, "Te": {"Vzz_1e21_V_per_m2": 1.36, "asymmetry": 0.31}}}, "structure": {"cell": {"a": 8.36, "b": 15.669, "c": 7.733}, "sites": [["Fr", "8j", 0.1583, 0.3517, 0], ["Ca", "4a", 0, 0, 0.25], ["Te", "8j", 0.1995, 0.1055, 0]], "relaxed_in": "r²SCAN+rVV10", "starting_structure": "a guess, made by putting other elements into another crystal's structure, with its cell estimated from like compounds, by learned potentials and a fit to DFT's volumes"}, "ground_state": {"method": "r²SCAN+rVV10", "program": "dft", "energy_above_hull_meV_per_atom": 43, "magnetic_order": "none"}, "run_times": {"this_property": ["r²SCAN+rVV10 single point with electric field gradients (10 atoms, 75 k-points): 59 s on 4 vCPUs (Intel Xeon)."]}}